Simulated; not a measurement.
{"material": "amorphous Tm₀.₉Nb₀.₁O₁.₆ on Ge", "family": "amorphous insulators on silicon, germanium and other cubic channels", "design": {"channel": "Ge", "host": "Tm", "guest": "Nb", "share": 0.1, "nitrogen": 0}, "what": "one periodic stack of amorphous Tm₀.₉Nb₀.₁O₁.₆ and Ge(001), with two interfaces", "formula": "Nb5Tm41Ge88O90", "method": "A stack is periodic, with two abrupt interfaces on Ge(001), and has no native oxide, interlayer, hydrogen or fixed charge. The insulator has just enough extra anions to take the electrons of the faces' cut bonds. The insulator was melted and quenched between the faces by the learned potential PET-MAD, with every mass set to 25 u, under restraints that keep the channel whole, its back bonds free of anions, the anions apart and the film unpolarised. Then r²SCAN relaxed it for up to about eight steps at one k-point, with the channel's inner planes held, and lined up the two sides by the potentials at their atoms. The insulator's edges are medians over 6 cells of the glass alone, which PET-MAD quenched and r²SCAN relaxed. They are from PBE0 with 1/ε∞ of exact exchange, in one snapshot of PET-MAD's zero-point and 300 K vibrations. The channel's edges are HSE06's at r²SCAN's lattice, with the valence edge raised as spin–orbit coupling raises r²SCAN's. The code is our DFT code, but for the channel's lattice and spin–orbit shift and the glass's ε∞, which are VASP's.", "check_against_measurements": {"summary": "This method failed its check, against internal photoemission from one group on 12 channels and photoemission from seven groups on silicon. Between channels, a change in the insulator's conduction edge over the channel's valence edge was 0.68 eV off (root mean square), where 0.5 was allowed and predicting no change gives 0.70. A change of insulator was 0.69 eV off for electrons, against 0.64, and 0.87 for holes, against 0.92. Without silica, both were about twice as far off as predicting no change. Against internal photoemission, the conduction edges of insulators other than silica lay 0.5 eV too low on silicon, on average, and 0.5 eV too high on germanium. Barriers for holes were 0.7 eV too high on average, and Al₂O₃'s and HfO₂'s on silicon 0.9 to 2.3 eV too high. Nine of the alloy channels weren't compared, SiGe among them. The channel's gap, which the barrier for electrons subtracts, is unchecked, as are the density, the permittivity and the bonds.", "properties": {}}, "known_limit": "Where our DFT code holds a lanthanide's 4f shell in the core, it uses pslibrary's PAW files with an added f projector. That projector was set by agreement with VASP, so a repeat in VASP isn't wholly independent.", "caveats": ["The potential feels no long-range field, and it sets where the ions near the interface end up, and so the interface's dipole. Melting eight pairs again in r²SCAN moved their mean barriers by up to 0.7 eV, and the standard errors leave that out.", "A stack has a gap if r²SCAN gives it over 0.3 eV at its one k-point. The others are averaged in, and the mean is unsound if they are the majority.", "The learned potential treated Tm as Lu. DFT has Tm with its 4f shell in the core, so the edges leave out any 4f levels.", "By our own rule, a cell is partly crystallised if its cations' strongest Bragg peak is over half a perfect crystal's. Glassy ones have 0.15 to 0.4 of it, and some lie between.", "The hybrid's gaps of these glasses can miss those of real films by about 2 eV either way. Silica's is 9.9 eV against a measured 8.9 (Afanas'ev and Stesmans, 2000)."], "this_stack": {"electron_barrier_ev": 2.614, "hole_barrier_ev": 2.399, "r2scan_gap_at_one_k_point_ev": 0.92}, "mean_of_all_stacks": {"electron_barrier_ev": 2.517, "hole_barrier_ev": 2.496, "percent_with_a_gap": 90.0}, "partly_crystallised": false, "strongest_bragg_peak_of_the_cations": 0.304, "mean_atom_of_the_channel_faces": {"bonds_to_insulator_anions": 2.0, "bonds_to_insulator_cations": 0.0, "bonds_along_the_face": 0.0, "share_with_under_four_bonds": 0.0}, "largest_force_left_ev_angstrom": 0.076, "quench_ps": 14.1, "structure_from_learned_potential": {"lattice_angstrom": [[11.361, 0.0, 0.0], [0.0, 11.361, 0.0], [0.0, 0.0, 30.625]], "sites_fractional": [["Ge", 0.0325, 0.0173, 0.4682], ["Ge", 0.2303, 0.2413, 0.4715], ["Ge", 0.0185, 0.5285, 0.4641], ["Ge", 0.2486, 0.7186, 0.4669], ["Ge", 0.5378, 0.0061, 0.4656], ["Ge", 0.7464, 0.2313, 0.4687], ["Ge", 0.5135, 0.5074, 0.4555], ["Ge", 0.7295, 0.7206, 0.4606], ["Ge", 0.1216, 0.374, 0.4205], ["Ge", 0.3816, 0.1281, 0.4258], ["Ge", 0.137, 0.8711, 0.423], ["Ge", 0.3752, 0.6216, 0.4135], ["Ge", 0.6396, 0.3699, 0.4179], ["Ge", 0.8875, 0.1233, 0.4211], ["Ge", 0.6352, 0.8729, 0.4148], ["Ge", 0.8797, 0.6263, 0.4155], ["Ge", 0.9991, 0.2516, 0.3723], ["Ge", 0.2565, 0.0016, 0.3754], ["Ge", 0.0056, 0.7579, 0.3726], ["Ge", 0.2469, 0.4952, 0.3713], ["Ge", 0.5018, 0.25, 0.3739], ["Ge", 0.7591, 0.0044, 0.3719], ["Ge", 0.4999, 0.7526, 0.3704], ["Ge", 0.755, 0.4986, 0.3706], ["Ge", 0.125, 0.125, 0.3246], ["Ge", 0.375, 0.375, 0.3246], ["Ge", 0.125, 0.625, 0.3246], ["Ge", 0.375, 0.875, 0.3246], ["Ge", 0.625, 0.125, 0.3246], ["Ge", 0.875, 0.375, 0.3246], ["Ge", 0.625, 0.625, 0.3246], ["Ge", 0.875, 0.875, 0.3246], ["Ge", 0.0, 0.0, 0.2782], ["Ge", 0.25, 0.25, 0.2782], ["Ge", 0.0, 0.5, 0.2782], ["Ge", 0.25, 0.75, 0.2782], ["Ge", 0.5, 0.0, 0.2782], ["Ge", 0.75, 0.25, 0.2782], ["Ge", 0.5, 0.5, 0.2782], ["Ge", 0.75, 0.75, 0.2782], ["Ge", 0.125, 0.375, 0.2319], ["Ge", 0.375, 0.125, 0.2319], ["Ge", 0.125, 0.875, 0.2319], ["Ge", 0.375, 0.625, 0.2319], ["Ge", 0.625, 0.375, 0.2319], ["Ge", 0.875, 0.125, 0.2319], ["Ge", 0.625, 0.875, 0.2319], ["Ge", 0.875, 0.625, 0.2319], ["Ge", 0.0, 0.25, 0.1855], ["Ge", 0.25, 0.0, 0.1855], ["Ge", 0.0, 0.75, 0.1855], ["Ge", 0.25, 0.5, 0.1855], ["Ge", 0.5, 0.25, 0.1855], ["Ge", 0.75, 0.0, 0.1855], ["Ge", 0.5, 0.75, 0.1855], ["Ge", 0.75, 0.5, 0.1855], ["Ge", 0.125, 0.125, 0.1391], ["Ge", 0.375, 0.375, 0.1391], ["Ge", 0.125, 0.625, 0.1391], ["Ge", 0.375, 0.875, 0.1391], ["Ge", 0.625, 0.125, 0.1391], ["Ge", 0.875, 0.375, 0.1391], ["Ge", 0.625, 0.625, 0.1391], ["Ge", 0.875, 0.875, 0.1391], ["Ge", 0.9957, 0.0059, 0.0924], ["Ge", 0.2497, 0.2468, 0.095], ["Ge", 0.9939, 0.5048, 0.0923], ["Ge", 0.2429, 0.757, 0.0892], ["Ge", 0.4957, 0.004, 0.0886], ["Ge", 0.742, 0.2541, 0.0904], ["Ge", 0.4884, 0.5084, 0.094], ["Ge", 0.7461, 0.7576, 0.0902], ["Ge", 0.1171, 0.3654, 0.0526], ["Ge", 0.3585, 0.1266, 0.0432], ["Ge", 0.1181, 0.8905, 0.0424], ["Ge", 0.3645, 0.6254, 0.0436], ["Ge", 0.6072, 0.3851, 0.0477], ["Ge", 0.8614, 0.1194, 0.0447], ["Ge", 0.6218, 0.8836, 0.0392], ["Ge", 0.8725, 0.6324, 0.0441], ["Ge", 0.0072, 0.2311, 0.0041], ["Ge", 0.2182, 0.0303, 0.9894], ["Ge", 0.9727, 0.7854, 0.9973], ["Ge", 0.2368, 0.4782, 0.0036], ["Ge", 0.4545, 0.286, 0.0026], ["Ge", 0.7618, 0.9997, 0.9858], ["Ge", 0.5139, 0.7276, 0.9988], ["Ge", 0.7233, 0.5195, 0.0022], ["O", 0.846, 0.2796, 0.6466], ["O", 0.6221, 0.4168, 0.8652], ["O", 0.5712, 0.8214, 0.6765], ["Tm", 0.4392, 0.1021, 0.9079], ["Tm", 0.0348, 0.2054, 0.6657], ["O", 0.3427, 0.3809, 0.9789], ["O", 0.4766, 0.7735, 0.8176], ["O", 0.4804, 0.5859, 0.5689], ["O", 0.9202, 0.3715, 0.8094], ["O", 0.2783, 0.7357, 0.8747], ["O", 0.4291, 0.5819, 0.6694], ["Tm", 0.5978, 0.0732, 0.5598], ["O", 0.9544, 0.5036, 0.5159], ["O", 0.1471, 0.1133, 0.4912], ["Tm", 0.9632, 0.1845, 0.7888], ["Tm", 0.6392, 0.853, 0.7462], ["Tm", 0.2948, 0.6947, 0.7017], ["O", 0.5626, 0.0456, 0.6327], ["Tm", 0.2896, 0.4315, 0.6564], ["O", 0.1087, 0.0476, 0.5962], ["O", 0.0822, 0.1871, 0.8581], ["O", 0.9987, 0.5556, 0.6009], ["O", 0.7609, 0.2276, 0.7811], ["O", 0.1591, 0.3336, 0.6928], ["Tm", 0.4023, 0.3862, 0.5589], ["Tm", 0.1497, 0.9293, 0.7554], ["Tm", 0.0339, 0.6861, 0.6491], ["O", 0.1494, 0.5353, 0.8142], ["O", 0.3716, 0.987, 0.8569], ["O", 0.9372, 0.236, 0.7225], ["Tm", 0.1857, 0.0259, 0.8568], ["Tm", 0.7433, 0.8238, 0.6369], ["Tm", 0.5873, 0.54, 0.6275], ["O", 0.4474, 0.1844, 0.5631], ["Tm", 0.178, 0.9491, 0.6497], ["Tm", 0.9153, 0.89, 0.8232], ["O", 0.7572, 0.8701, 0.8596], ["Tm", 0.4555, 0.814, 0.8896], ["O", 0.918, 0.7877, 0.5996], ["O", 0.0835, 0.832, 0.6982], ["O", 0.2795, 0.0283, 0.9368], ["Nb", 0.8223, 0.3181, 0.5817], ["O", 0.0143, 0.4535, 0.8822], ["O", 0.6408, 0.2146, 0.6934], ["Tm", 0.6753, 0.2963, 0.9206], ["O", 0.2425, 0.0603, 0.7892], ["O", 0.758, 0.4672, 0.587], ["Tm", 0.9088, 0.9074, 0.7112], ["O", 0.1115, 0.8723, 0.8223], ["O", 0.1484, 0.3004, 0.7807], ["O", 0.6417, 0.1196, 0.4885], ["O", 0.335, 0.8734, 0.6826], ["O", 0.157, 0.0806, 0.7009], ["O", 0.6067, 0.3784, 0.7797], ["O", 0.4154, 0.2586, 0.7904], ["Tm", 0.1306, 0.4689, 0.7429], ["O", 0.9417, 0.7179, 0.8605], ["O", 0.2573, 0.5017, 0.5868], ["O", 0.9307, 0.0293, 0.6536], ["Tm", 0.2573, 0.1406, 0.5715], ["Tm", 0.568, 0.7375, 0.542], ["O", 0.1404, 0.6129, 0.4867], ["Tm", 0.5682, 0.177, 0.7564], ["O", 0.3249, 0.7474, 0.5152], ["Tm", 0.3127, 0.6814, 0.5797], ["O", 0.8033, 0.2739, 0.8728], ["O", 0.1123, 0.4965, 0.9658], ["O", 0.4994, 0.3797, 0.6189], ["Tm", 0.4985, 0.4916, 0.7318], ["O", 0.884, 0.603, 0.937], ["Tm", 0.9422, 0.9643, 0.58], ["O", 0.3365, 0.3159, 0.8718], ["O", 0.2808, 0.275, 0.6164], ["O", 0.8041, 0.2854, 0.5182], ["O", 0.1905, 0.7686, 0.6209], ["O", 0.868, 0.0702, 0.8408], ["O", 0.07, 0.7473, 0.9571], ["O", 0.9898, 0.2946, 0.583], ["Tm", 0.7776, 0.3293, 0.7095], ["O", 0.6854, 0.4938, 0.6939], ["O", 0.8528, 0.7289, 0.6817], ["O", 0.9568, 0.9642, 0.5123], ["Tm", 0.46, 0.2119, 0.6452], ["Tm", 0.9457, 0.1235, 0.9019], ["Nb", 0.9651, 0.4655, 0.9386], ["Tm", 0.4046, 0.9502, 0.7901], ["O", 0.7692, 0.0967, 0.9387], ["O", 0.4067, 0.3271, 0.7018], ["O", 0.4544, 0.821, 0.5953], ["O", 0.3395, 0.0377, 0.6252], ["O", 0.0895, 0.1184, 0.9764], ["O", 0.9635, 0.2913, 0.9519], ["Tm", 0.2739, 0.2015, 0.7382], ["Tm", 0.7762, 0.7469, 0.9089], ["O", 0.975, 0.9995, 0.7657], ["O", 0.7016, 0.2069, 0.5904], ["O", 0.5968, 0.0028, 0.7903], ["O", 0.7759, 0.4195, 0.9605], ["O", 0.564, 0.9725, 0.9053], ["Tm", 0.1605, 0.3557, 0.8455], ["Tm", 0.0923, 0.4392, 0.5615], ["O", 0.6004, 0.6301, 0.479], ["O", 0.6059, 0.6582, 0.7551], ["O", 0.7528, 0.9748, 0.5928], ["O", 0.8463, 0.8653, 0.9679], ["Tm", 0.9612, 0.5622, 0.8213], ["Nb", 0.457, 0.914, 0.6452], ["Tm", 0.855, 0.6303, 0.5644], ["O", 0.2343, 0.3038, 0.5256], ["O", 0.6103, 0.6924, 0.8885], ["Tm", 0.1026, 0.7798, 0.8916], ["O", 0.7622, 0.7464, 0.5157], ["O", 0.7341, 0.9587, 0.698], ["O", 0.7697, 0.5376, 0.8111], ["Nb", 0.756, 0.3602, 0.821], ["O", 0.4468, 0.4206, 0.4941], ["O", 0.0383, 0.9597, 0.8957], ["Tm", 0.3056, 0.66, 0.8115], ["Tm", 0.7487, 0.1017, 0.6506], ["Tm", 0.7906, 0.6229, 0.7352], ["O", 0.8147, 0.8054, 0.7658], ["O", 0.3182, 0.5529, 0.7478], ["Tm", 0.6811, 0.0349, 0.855], ["O", 0.9614, 0.5554, 0.7497], ["O", 0.4302, 0.074, 0.7296], ["O", 0.6837, 0.6903, 0.596], ["O", 0.4322, 0.7843, 0.9573], ["O", 0.2909, 0.8013, 0.7631], ["Nb", 0.4685, 0.3458, 0.8376], ["O", 0.5587, 0.2015, 0.863], ["O", 0.6366, 0.6358, 0.9782], ["Tm", 0.5961, 0.6164, 0.8271], ["O", 0.5346, 0.9285, 0.5163], ["O", 0.5209, 0.2294, 0.9545], ["O", 0.1627, 0.5739, 0.6818], ["O", 0.4363, 0.5098, 0.8233]]}, "structure_after_r2scan": {"lattice_angstrom": [[11.361, 0.0, 0.0], [0.0, 11.361, 0.0], [0.0, 0.0, 30.625]], "sites_fractional": [["Ge", 0.0301, 0.0134, 0.4662], ["Ge", 0.2278, 0.2361, 0.4694], ["Ge", 0.0197, 0.5272, 0.4623], ["Ge", 0.2509, 0.7163, 0.4654], ["Ge", 0.5389, 0.0035, 0.4638], ["Ge", 0.7455, 0.2276, 0.4669], ["Ge", 0.5141, 0.5026, 0.4537], ["Ge", 0.7294, 0.7169, 0.4593], ["Ge", 0.1216, 0.3718, 0.4197], ["Ge", 0.3823, 0.1265, 0.4256], ["Ge", 0.1378, 0.8693, 0.4224], ["Ge", 0.3765, 0.6183, 0.4125], ["Ge", 0.6403, 0.3672, 0.417], ["Ge", 0.8868, 0.1213, 0.42], ["Ge", 0.6354, 0.8702, 0.4141], ["Ge", 0.88, 0.6247, 0.4146], ["Ge", 0.9983, 0.2508, 0.3712], ["Ge", 0.2563, 0.0012, 0.3745], ["Ge", 0.0059, 0.7572, 0.3718], ["Ge", 0.2459, 0.4945, 0.3703], ["Ge", 0.5015, 0.2489, 0.3731], ["Ge", 0.758, 0.003, 0.3708], ["Ge", 0.4995, 0.7511, 0.3696], ["Ge", 0.7545, 0.4972, 0.3698], ["Ge", 0.125, 0.125, 0.3246], ["Ge", 0.375, 0.375, 0.3246], ["Ge", 0.125, 0.625, 0.3246], ["Ge", 0.375, 0.875, 0.3246], ["Ge", 0.625, 0.125, 0.3246], ["Ge", 0.875, 0.375, 0.3246], ["Ge", 0.625, 0.625, 0.3246], ["Ge", 0.875, 0.875, 0.3246], ["Ge", 0.0, 0.0, 0.2782], ["Ge", 0.25, 0.25, 0.2782], ["Ge", 0.0, 0.5, 0.2782], ["Ge", 0.25, 0.75, 0.2782], ["Ge", 0.5, 0.0, 0.2782], ["Ge", 0.75, 0.25, 0.2782], ["Ge", 0.5, 0.5, 0.2782], ["Ge", 0.75, 0.75, 0.2782], ["Ge", 0.125, 0.375, 0.2319], ["Ge", 0.375, 0.125, 0.2319], ["Ge", 0.125, 0.875, 0.2319], ["Ge", 0.375, 0.625, 0.2319], ["Ge", 0.625, 0.375, 0.2319], ["Ge", 0.875, 0.125, 0.2319], ["Ge", 0.625, 0.875, 0.2319], ["Ge", 0.875, 0.625, 0.2319], ["Ge", 0.0, 0.25, 0.1855], ["Ge", 0.25, 0.0, 0.1855], ["Ge", 0.0, 0.75, 0.1855], ["Ge", 0.25, 0.5, 0.1855], ["Ge", 0.5, 0.25, 0.1855], ["Ge", 0.75, 0.0, 0.1855], ["Ge", 0.5, 0.75, 0.1855], ["Ge", 0.75, 0.5, 0.1855], ["Ge", 0.125, 0.125, 0.1391], ["Ge", 0.375, 0.375, 0.1391], ["Ge", 0.125, 0.625, 0.1391], ["Ge", 0.375, 0.875, 0.1391], ["Ge", 0.625, 0.125, 0.1391], ["Ge", 0.875, 0.375, 0.1391], ["Ge", 0.625, 0.625, 0.1391], ["Ge", 0.875, 0.875, 0.1391], ["Ge", 0.9979, 0.0053, 0.093], ["Ge", 0.2506, 0.2457, 0.0953], ["Ge", 0.9951, 0.5039, 0.0932], ["Ge", 0.2451, 0.7557, 0.0901], ["Ge", 0.4983, 0.0019, 0.0893], ["Ge", 0.7429, 0.2533, 0.0912], ["Ge", 0.4899, 0.5064, 0.094], ["Ge", 0.7475, 0.7571, 0.0907], ["Ge", 0.1183, 0.3656, 0.0532], ["Ge", 0.363, 0.1255, 0.0439], ["Ge", 0.121, 0.8883, 0.0434], ["Ge", 0.3671, 0.6254, 0.0439], ["Ge", 0.6116, 0.3844, 0.0476], ["Ge", 0.8652, 0.1212, 0.0458], ["Ge", 0.6242, 0.8813, 0.0396], ["Ge", 0.8758, 0.6318, 0.0449], ["Ge", 0.0106, 0.2305, 0.0051], ["Ge", 0.2214, 0.0289, 0.9912], ["Ge", 0.9786, 0.781, 0.9987], ["Ge", 0.2412, 0.4757, 0.0053], ["Ge", 0.4587, 0.2846, 0.0037], ["Ge", 0.7697, 0.9948, 0.9885], ["Ge", 0.5174, 0.7262, 0.9994], ["Ge", 0.7281, 0.5208, 0.0032], ["O", 0.8483, 0.2711, 0.6446], ["O", 0.621, 0.4201, 0.8661], ["O", 0.5703, 0.8138, 0.6757], ["Tm", 0.4334, 0.1089, 0.9069], ["Tm", 0.0374, 0.1978, 0.6653], ["O", 0.3475, 0.3801, 0.9808], ["O", 0.4759, 0.7721, 0.8179], ["O", 0.4804, 0.5786, 0.5675], ["O", 0.9197, 0.3665, 0.8126], ["O", 0.2784, 0.7366, 0.8752], ["O", 0.4275, 0.5736, 0.6682], ["Tm", 0.5956, 0.0649, 0.5588], ["O", 0.957, 0.5027, 0.5143], ["O", 0.1458, 0.1085, 0.4886], ["Tm", 0.9633, 0.183, 0.7886], ["Tm", 0.6368, 0.8488, 0.7465], ["Tm", 0.2924, 0.6903, 0.7001], ["O", 0.5625, 0.041, 0.632], ["Tm", 0.2885, 0.424, 0.6554], ["O", 0.1101, 0.0328, 0.5931], ["O", 0.0813, 0.1856, 0.859], ["O", 0.9973, 0.5439, 0.6001], ["O", 0.7593, 0.2317, 0.7793], ["O", 0.1624, 0.3241, 0.6936], ["Tm", 0.4027, 0.3791, 0.5572], ["Tm", 0.149, 0.9231, 0.7549], ["Tm", 0.0328, 0.6753, 0.6489], ["O", 0.1468, 0.5318, 0.8138], ["O", 0.3692, 0.9862, 0.857], ["O", 0.9408, 0.2344, 0.7218], ["Tm", 0.1837, 0.0229, 0.8561], ["Tm", 0.7417, 0.814, 0.6362], ["Tm", 0.5868, 0.5312, 0.6263], ["O", 0.4466, 0.178, 0.5613], ["Tm", 0.1787, 0.9404, 0.6484], ["Tm", 0.9129, 0.8878, 0.8233], ["O", 0.7599, 0.8749, 0.8632], ["Tm", 0.4566, 0.817, 0.8897], ["O", 0.9192, 0.7778, 0.5986], ["O", 0.0842, 0.8225, 0.6978], ["O", 0.2808, 0.0254, 0.9386], ["Nb", 0.8232, 0.3101, 0.5797], ["O", 0.0156, 0.4549, 0.884], ["O", 0.6423, 0.211, 0.6923], ["Tm", 0.672, 0.3061, 0.921], ["O", 0.2404, 0.0559, 0.7887], ["O", 0.7573, 0.4585, 0.5863], ["Tm", 0.9085, 0.9019, 0.7106], ["O", 0.1092, 0.866, 0.8224], ["O", 0.1456, 0.2956, 0.7816], ["O", 0.6411, 0.1162, 0.4867], ["O", 0.3365, 0.8687, 0.6817], ["O", 0.1562, 0.0726, 0.6999], ["O", 0.597, 0.3785, 0.783], ["O", 0.4114, 0.2553, 0.7899], ["Tm", 0.1294, 0.4631, 0.743], ["O", 0.9362, 0.7136, 0.8615], ["O", 0.2573, 0.4944, 0.5851], ["O", 0.9311, 0.0206, 0.652], ["Tm", 0.2564, 0.1325, 0.5695], ["Tm", 0.5681, 0.7306, 0.5402], ["O", 0.142, 0.611, 0.4839], ["Tm", 0.5658, 0.1754, 0.7551], ["O", 0.3264, 0.7429, 0.514], ["Tm", 0.3138, 0.6739, 0.5787], ["O", 0.7977, 0.2692, 0.8742], ["O", 0.1199, 0.4955, 0.9667], ["O", 0.4978, 0.371, 0.6176], ["Tm", 0.4972, 0.488, 0.7307], ["O", 0.8917, 0.6053, 0.9409], ["Tm", 0.9401, 0.9552, 0.5785], ["O", 0.3362, 0.2991, 0.8722], ["O", 0.2759, 0.2675, 0.6147], ["O", 0.8038, 0.2858, 0.5153], ["O", 0.1939, 0.7547, 0.6228], ["O", 0.8691, 0.0708, 0.8401], ["O", 0.078, 0.7482, 0.9586], ["O", 0.9893, 0.2849, 0.5794], ["Tm", 0.7817, 0.326, 0.7071], ["O", 0.6832, 0.4896, 0.6935], ["O", 0.854, 0.7222, 0.6813], ["O", 0.9546, 0.9589, 0.5102], ["Tm", 0.457, 0.204, 0.6451], ["Tm", 0.9436, 0.122, 0.902], ["Nb", 0.9705, 0.4661, 0.9406], ["Tm", 0.4043, 0.947, 0.7904], ["O", 0.7747, 0.0886, 0.9419], ["O", 0.4071, 0.3206, 0.7012], ["O", 0.4563, 0.8152, 0.5937], ["O", 0.3396, 0.0307, 0.6234], ["O", 0.094, 0.1176, 0.979], ["O", 0.9669, 0.2901, 0.9533], ["Tm", 0.2714, 0.1971, 0.7382], ["Tm", 0.7784, 0.7444, 0.9096], ["O", 0.9731, 0.9949, 0.7654], ["O", 0.7072, 0.1951, 0.5872], ["O", 0.5964, 0.0019, 0.7906], ["O", 0.7811, 0.4223, 0.9612], ["O", 0.5596, 0.9789, 0.9056], ["Tm", 0.1612, 0.3521, 0.8463], ["Tm", 0.093, 0.431, 0.5592], ["O", 0.5991, 0.6273, 0.4763], ["O", 0.6031, 0.6521, 0.7554], ["O", 0.7497, 0.9633, 0.592], ["O", 0.8512, 0.86, 0.9714], ["Tm", 0.9588, 0.5566, 0.8217], ["Nb", 0.4581, 0.9077, 0.6441], ["Tm", 0.8545, 0.6214, 0.5634], ["O", 0.2347, 0.299, 0.523], ["O", 0.6125, 0.6927, 0.8883], ["Tm", 0.1011, 0.7759, 0.8916], ["O", 0.762, 0.7389, 0.5146], ["O", 0.7328, 0.9512, 0.6972], ["O", 0.7672, 0.5322, 0.8105], ["Nb", 0.7529, 0.3577, 0.8216], ["O", 0.4495, 0.4151, 0.4924], ["O", 0.0362, 0.9575, 0.8959], ["Tm", 0.3035, 0.6581, 0.8117], ["Tm", 0.7485, 0.094, 0.6496], ["Tm", 0.7881, 0.6181, 0.7351], ["O", 0.8111, 0.8005, 0.7658], ["O", 0.3187, 0.5499, 0.7479], ["Tm", 0.6805, 0.0377, 0.8557], ["O", 0.9568, 0.5449, 0.7495], ["O", 0.4292, 0.07, 0.729], ["O", 0.6831, 0.6808, 0.5946], ["O", 0.4369, 0.7807, 0.9575], ["O", 0.2917, 0.7972, 0.7624], ["Nb", 0.4667, 0.3421, 0.8372], ["O", 0.5607, 0.2048, 0.8628], ["O", 0.6403, 0.6351, 0.979], ["Tm", 0.5921, 0.6099, 0.8282], ["O", 0.5344, 0.923, 0.5136], ["O", 0.5217, 0.2302, 0.9548], ["O", 0.1614, 0.5633, 0.6818], ["O", 0.427, 0.5071, 0.8283]]}, "definitions": "The barrier for holes is the channel's valence edge less the insulator's, and that for electrons is the insulator's conduction edge less the channel's. By our own rule, the glass's valence edge passes over one filled level for every 20 anions, which in oxides usually puts it 0.2 to 0.7 eV under the highest, and with nitrogen can put it further. Its conduction edge passes over up to as many empty levels that are spread over fewer than ten atoms.", "run_times": ["r²SCAN and HSE06 on the channel's crystal in our DFT code (8 atoms): 44 s on 16 vCPUs (Intel Xeon).", "melt, quench and vibrations of the glass with PET-MAD, 6 runs (99 atoms): 1,556 to 1,687 s each on 4 vCPUs (AMD EPYC).", "r²SCAN relaxation of the glass in our DFT code, 6 runs (99 atoms): 271 to 730 s each on 16 vCPUs (AMD EPYC, Intel Xeon).", "levels of the glass in our DFT code, once with HSE06 and twice with dielectric-dependent PBE0, 6 runs (99 atoms): 265 to 635 s each on 16 vCPUs (AMD EPYC, Intel Xeon).", "melt and quench of the insulator on the channel with PET-MAD, 10 runs (224 atoms): 965 to 1,758 s each on 16 vCPUs (AMD EPYC).", "r²SCAN relaxation of the stack in our DFT code, 10 runs (224 atoms): 332 to 953 s each on 16 vCPUs (AMD EPYC, Intel Xeon)."]}